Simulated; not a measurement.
{"formula": "LaYCu2Ga2", "space_group": "P-3m1", "property": "electric field gradients and quadrupole couplings", "method": {"name": "r²SCAN", "program": "dft", "known_error": "In our tests on 74 crystals, 83 quadrupole couplings of various elements lay typically 10% from the measured ones, and within 25% four times in five, though small ones can be far off."}, "notes": ["The gradients are for atoms at rest. Vzz is the tensor's principal value of largest size. A coupling is the size of eQVzz/h, for the isotope's tabulated quadrupole moment Q (Stone, IAEA, INDC(NDS)-0833, 2021)."], "caution": "Some of these results are doubtful; see the notes after them.", "values": {"sites": {"La": {"Vzz_1e21_V_per_m2": -6.95, "asymmetry": 0.0, "isotope": "139La", "quadrupole_coupling_size_MHz": 34.6, "highest_NQR_line_MHz": 7.41}, "Y": {"Vzz_1e21_V_per_m2": 2.29, "asymmetry": 0.0}, "Cu": {"Vzz_1e21_V_per_m2": 5.6, "asymmetry": 0.0, "Vzz_axis": "along c", "isotope": "63Cu", "quadrupole_coupling_size_MHz": 29.8, "highest_NQR_line_MHz": 14.9}, "Ga": {"Vzz_1e21_V_per_m2": 9.27, "asymmetry": 0.0, "isotope": "69Ga", "quadrupole_coupling_size_MHz": 38.3, "highest_NQR_line_MHz": 19.2}}}, "structure": {"cell": {"a": 4.381, "c": 7.47}, "sites": [["La", "1a", 0, 0, 0], ["Y", "1b", 0, 0, 0.5], ["Cu", "2d", "1/3", "2/3", 0.2913], ["Ga", "2d", "1/3", "2/3", 0.7188]], "relaxed_in": "r²SCAN", "starting_structure": "a calculated one from the Alexandria database"}, "ground_state": {"method": "r²SCAN", "program": "dft", "energy_above_hull_meV_per_atom": 15, "magnetic_order": "none"}, "notes_on_the_results": {"notes": ["By Löwdin's projections, Cu's d orbitals hold 9.67 electrons, and dxy + dx²−y² − (dxz + dyz)/2 − dz² is −0.03, with z along the axis of Vzz. These counts move charge from anions to cations, so they compare only between sites with like neighbours, and to about 0.03 electron. A positive imbalance makes Vzz more positive, but uneven p orbitals, which aren't counted, often outweigh it.", "At La, Y and Ga, a coarser mesh of k-points may change the gradient by up to a quarter, or by 0.04 × 10²¹ V/m² where it is small."]}, "run_times": {"this_property": ["r²SCAN single point with electric field gradients (6 atoms, 3,600 k-points): 26 s on 16 vCPUs (Intel Xeon).", "r²SCAN single point with electric field gradients (6 atoms, 1,944 k-points): 30 s on 4 vCPUs (AMD EPYC).", "r²SCAN single point (6 atoms, 847 k-points): 22 s on 4 vCPUs (AMD EPYC).", "Together these used 10 vCPU-minutes."]}}